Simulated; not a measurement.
{"formula": "Na4CuPd3O8", "space_group": "C2/m", "property": "Bader charges", "method": {"name": "r²SCAN+U (U = 3 eV on Cu), with Bader's analysis of the density", "program": "our DFT code", "known_error": "In our tests on over 100 crystals, our DFT code's and VASP's mean charges of an element differed by 0.01 e in the median, and by about 0.3 e at most, in perchlorates, where our DFT code's match a calculation with all the electrons."}, "notes": ["Sites are numbered by element in the order of the structure's list, and are given only where an element's atoms differ by 0.05 e or more.", "A Bader charge is not an oxidation state: in a salt it's usually smaller, and in an alloy it also counts how the atoms share the space.", "Our own script averages the atoms' charges, and gives any maximum of the density on a bond between two like atoms of a non-metal or metalloid to those atoms.", "The remaining notes are on the crystal's structure and ground state.", "In our tests on ten oxides and oxychlorides of divalent Cu, the gap in r²SCAN with a U missed measured ones by 0.4 eV on average, and was from 1.0 too narrow to 0.4 too wide.", "r²SCAN+U can choose the wrong magnetic order, or give one to a crystal that really has none.", "Where Cu is beyond divalent, the gap and the moments can be false: r²SCAN with a U gave both to LaCuO₃, whose films are paramagnetic metals (Wang et al., arXiv:2504.07369, 2025)."], "structure": {"cell": {"a": 11.59, "b": 5.976, "c": 6.049, "beta": 118.66}, "sites": [["Na", "2a", 0, 0, 0], ["Na", "2b", 0, 0.5, 0], ["Na", "4f", 0.25, 0.25, 0.5], ["Cu", "2c", 0, 0, 0.5], ["Pd", "2d", 0, 0.5, 0.5], ["Pd", "4e", 0.25, 0.25, 0], ["O", "4i", 0.2193, 0, 0.1887], ["O", "4i", 0.274, 0, 0.8024], ["O", "8j", 0.0528, 0.2456, 0.7497]], "relaxed_in": "r²SCAN+U (U = 3 eV on Cu)", "starting_structure": "a calculated one from the Alexandria database"}, "values": {"mean_charges_e": {"Na": 0.87, "Cu": 1.11, "Pd": 1.25, "O": -1.04}, "charges_of_unlike_sites_e": {"Pd1": 0.85, "Pd2": 1.45}, "mean_basin_volumes_Å3": {"Na": 7.9, "Cu": 11.6, "Pd": 12.9, "O": 12.7}}, "ground_state": {"method": "r²SCAN+U", "program": "our DFT code", "energy_above_hull_meV_per_atom": 24, "magnetic_order": "antiferromagnetic"}, "run_times": {"this_property": ["Our DFT code, r²SCAN+U single point with Bader charges (32 atoms, 120 k-points, spin-polarised): 2.2 min on 16 vCPUs (Intel Xeon)."]}}